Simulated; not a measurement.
{"formula": "C3H8MgN2O6", "space_group": "P2_12_12_1", "property": "Bader charges", "method": {"name": "r²SCAN+rVV10, with Bader's analysis of the density", "program": "our DFT code", "known_error": "In our tests on over 100 crystals, our DFT code's and VASP's mean charges of an element differed by 0.01 e in the median, and by about 0.3 e at most, in perchlorates, where our DFT code's match a calculation with all the electrons."}, "notes": ["Sites are numbered by element in the order of the structure's list, and are given only where an element's atoms differ by 0.05 e or more.", "A Bader charge is not an oxidation state: in a salt it's usually smaller, and in an alloy it also counts how the atoms share the space.", "Our own script averages the atoms' charges, and gives any maximum of the density on a bond between two like atoms of a non-metal or metalloid to those atoms.", "The remaining notes are on the crystal's structure and ground state.", "The gap in r²SCAN+rVV10 is typically 20 to 30% too narrow, by our tests."], "values": {"mean_charges_e": {"N": -0.78, "H": 0.33, "Mg": 1.77, "C": 1.72, "O": -1.33}, "charges_of_unlike_sites_e": {"N1": -0.73, "N2": -0.83, "H1": 0.09, "H2": 0.09, "H3": 0.04, "H4": 0.5, "H5": 0.44, "H6": 0.52, "H7": 0.52, "H8": 0.42}, "mean_basin_volumes_Å3": {"N": 13.8, "H": 4.3, "Mg": 4.6, "C": 6.3, "O": 16.4}}, "structure": {"cell": {"a": 7.323, "b": 7.858, "c": 13.702}, "sites": [["N", "4a", 0.1765, 0.2152, 0.0391], ["N", "4a", 0.2411, 0.682, 0.4634], ["H", "4a", -0.0081, 0.4873, 0.7839], ["H", "4a", 0.02, 0.3291, 0.4825], ["H", "4a", 0.0336, 0.9293, 0.3109], ["H", "4a", 0.0992, 0.6886, 0.4613], ["H", "4a", 0.2312, 0.0959, 0.0357], ["H", "4a", 0.2181, 0.4419, 0.9793], ["H", "4a", 0.2044, 0.2818, 0.8965], ["H", "4a", 0.2225, 0.266, 0.103], ["Mg", "4a", 0.2379, 0.2815, 0.6643], ["C", "4a", 0.0055, 0.6955, 0.9973], ["C", "4a", 0.0058, 0.9832, 0.2376], ["C", "4a", 0.0088, 0.0578, 0.7855], ["O", "4a", 0.0757, 0.4959, 0.6433], ["O", "4a", 0.081, 0.1326, 0.5727], ["O", "4a", 0.0936, 0.9247, 0.1669], ["O", "4a", 0.0952, 0.1968, 0.787], ["O", "4a", 0.1114, 0.5989, 0.2685], ["O", "4a", 0.1219, 0.6153, 0.0472]], "relaxed_in": "r²SCAN+rVV10", "starting_structure": "a measured one from the Crystallography Open Database"}, "ground_state": {"method": "r²SCAN+rVV10", "program": "our DFT code", "energy_above_hull_meV_per_atom": 172, "magnetic_order": "none"}, "notes_on_the_results": {"notes": ["The basins leave out 7% of the cell, where the density is under 0.001 electrons per bohr³."]}, "run_times": {"this_property": ["Our DFT code, r²SCAN+rVV10 single point with Bader charges (80 atoms, 48 k-points): 65 s on 16 vCPUs (AMD EPYC)."]}}